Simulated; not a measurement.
{"material": "amorphous SiO₂/largely crystalline HfO₂ with an oxide layer of 75% La and 25% Mg", "family": "dipole layers between amorphous silica and largely crystalline hafnia", "design": {"dopant": "La", "codopant": "Mg", "share": 25}, "added_cations_1e14_per_cm2": {"La": 5.44, "Mg": 1.81}, "method": "Learned potentials made this structure. NEP89 quenched the two films, and PET-MAD relaxed them, and then, with every mass set to 25 u, melted the middle of the stack at 5000 K, held it at 3200 K for 4.5 ps, cooled it to 1400 K in 9 ps and then to 100 K, and relaxed it. r²SCAN at 500 eV (PAW, Γ point, dipole correction) then relaxed it for up to 12 steps, towards 0.12 eV/Å. Atoms tagged 0 stayed where the potentials put them, and those tagged 2 moved as one body. The undoped stacks' and crystalline oxides' values were calculated beforehand in the DFT code, with the same PAW files. A threshold shift is the vacuum step of a blank, which is the same stack with a layer of HfO₂, less this stack's.", "check_against_measurements": "This method missed its check: for six elements, differences between mean shifts were 0.32 V off, where 0.25 was allowed and predicting no change gives 0.44. That supports a large change's direction, and not its size. The other quantities are unchecked.", "limits": "There is no silicon channel, gate metal or fixed charge, and the layer was put at the interface by hand. The potentials have no explicit long-range electrostatics. PET-MAD's energies favour large dipoles more than r²SCAN's do, so it probably exaggerates differences between layers. The slab's free faces can set its gap. The melt's height is fixed by an assumed volume for each oxide, which the added thickness mostly repeats.", "note": "This is one small glass. Its step scatters from glass to glass by 0.6 to 1.2 V, depending on the layer, so only the mean of many is a prediction. A state's shares are as the DFT code divides it among the atoms, and another division would give other shares.", "zero_of_the_shifts": "The blank only adds HfO₂ to HfO₂, which should shift nothing, yet its vacuum step lies 0.26 ± 0.05 V from that of the stack with no layer, for an unknown cause. So the zero of these shifts is unsure by about that much, and those from the blank were mostly more negative than the measured ones.", "threshold_shift_of_all_cells_V": {"mean": -0.544, "standard_error": 0.069, "cells": 126, "mean_from_the_stack_with_no_layer": -0.279}, "r2SCAN": {"vacuum_step_hafnia_less_silica_eV": -1.187, "slab_gap_eV": 4.356, "highest_filled_state_shares": {"O": 0.91, "Si": 0.0, "Hf": 0.03, "La": 0.05, "Mg": 0.01}, "lowest_empty_state_shares": {"O": 0.4, "Si": 0.0, "Hf": 0.59, "La": 0.02, "Mg": 0.0}, "threshold_shift_V": -0.164, "largest_force_left_eV_per_angstrom": 0.124, "dopants": {"La": {"effective_coordination_number": 4.96, "oxygen_bond_angstrom": 2.39, "share_of_its_oxygens_on_Si": 0.23, "share_of_its_oxygens_on_Hf": 0.69}, "Mg": {"effective_coordination_number": 3.52, "oxygen_bond_angstrom": 1.972, "share_of_its_oxygens_on_Si": 0.17, "share_of_its_oxygens_on_Hf": 0.67}}, "Si_O_Si_bridges": 44, "oxygens_on_one_Si": 8, "O_O_bonds": 0}, "structure_from_the_learned_potentials": {"cell_angstrom": [10.5, 10.5, 29.0], "elements": "O O O O Si O O Si O Si O Si O O O O O Si Si O O Si Si Si O Si O O O Si O O O Si Si O O O Si O Si O O Si O Si O O Si O O O O O Si O O O O O O Si O Si Si O O O Si O O Si O O Hf O O O O O Hf O Hf Hf O O O Hf Hf O Hf Hf O O Hf Hf O O O O O O O O O Hf O O Hf Hf O O O O O O O Hf O O O Hf Hf Hf O Hf Hf O O O Hf O O O Hf O O O Hf O Hf O Hf O O La La La O Mg O O O La O O O O La La O O Mg", "tags": "1110101011001110101010100111111101010000011100000000000110011100111100011122121222121121222221111111221212212122121121211121112222122112211121221111111111111111111", "positions_angstrom": [[2.512, 5.865, 11.346], [7.724, 8.175, 9.756], [10.392, 6.001, 11.535], [5.884, 2.443, 5.482], [0.891, 1.465, 11.569], [0.564, 1.267, 5.397], [10.071, 2.273, 11.981], [8.22, 1.629, 8.282], [8.794, 5.993, 9.318], [3.76, 5.388, 10.444], [4.979, 0.571, 7.247], [3.121, 4.092, 7.665], [6.735, 9.763, 11.627], [0.388, 8.827, 9.824], [1.246, 8.025, 12.276], [8.508, 2.124, 5.242], [9.268, 8.909, 11.871], [9.2, 8.319, 5.859], [1.369, 7.886, 8.925], [8.0, 7.351, 5.253], [5.634, 1.035, 9.731], [5.835, 0.018, 8.5], [7.737, 8.558, 11.357], [1.862, 1.843, 8.759], [3.276, 1.653, 5.613], [4.321, 7.812, 9.039], [8.511, 1.968, 9.811], [3.211, 4.961, 9.002], [1.473, 6.064, 13.814], [1.317, 6.363, 12.265], [10.254, 3.963, 9.924], [0.844, 6.355, 9.099], [7.012, 6.582, 7.53], [10.216, 5.565, 9.954], [3.934, 6.487, 6.152], [2.829, 8.161, 9.543], [9.583, 1.3, 7.479], [5.411, 6.386, 5.457], [4.66, 1.943, 6.432], [0.157, 7.94, 5.21], [6.974, 6.236, 5.929], [0.801, 10.43, 12.026], [3.22, 1.874, 9.683], [9.211, 3.027, 10.817], [1.915, 0.639, 7.667], [9.534, 1.0, 5.875], [1.792, 3.168, 7.797], [2.84, 7.321, 5.292], [8.152, 7.243, 8.49], [7.395, 0.229, 8.094], [2.162, 9.77, 5.406], [4.149, 7.168, 7.593], [7.429, 4.682, 5.61], [3.195, 5.057, 6.377], [1.643, 8.293, 5.789], [3.881, 10.134, 11.142], [4.808, 6.691, 10.139], [9.048, 9.944, 5.608], [7.467, 2.858, 7.524], [7.401, 7.395, 12.433], [4.62, 4.317, 11.189], [4.301, 1.117, 10.631], [4.41, 3.12, 7.521], [1.981, 0.748, 6.022], [3.532, 1.776, 13.249], [0.81, 1.512, 9.935], [5.351, 9.031, 8.87], [2.17, 1.988, 12.369], [7.337, 3.072, 5.916], [9.196, 7.953, 7.462], [1.437, 8.235, 7.386], [0.308, 9.051, 11.412], [8.919, 9.015, 17.978], [1.55, 0.886, 18.806], [2.119, 0.605, 23.362], [0.367, 7.004, 23.786], [0.377, 5.731, 19.303], [2.123, 9.852, 21.778], [7.145, 0.891, 19.399], [5.62, 9.859, 21.774], [9.118, 0.606, 23.36], [5.62, 7.332, 21.975], [7.357, 7.742, 18.27], [5.619, 0.609, 23.359], [6.694, 1.147, 16.577], [4.395, 7.85, 13.269], [5.619, 2.082, 21.969], [5.065, 9.618, 12.722], [7.37, 8.446, 22.258], [7.37, 4.563, 23.731], [5.619, 5.858, 23.363], [0.371, 3.191, 22.26], [3.871, 4.563, 23.735], [4.639, 6.028, 16.164], [5.29, 4.722, 19.596], [7.155, 2.48, 17.993], [3.454, 5.863, 19.238], [2.147, 6.592, 16.612], [9.095, 2.804, 18.422], [9.853, 6.025, 15.735], [0.369, 4.561, 23.732], [9.12, 7.327, 21.966], [7.31, 7.273, 16.11], [7.372, 7.006, 23.785], [7.2, 8.57, 20.116], [7.37, 3.196, 22.258], [2.119, 7.324, 21.972], [5.783, 9.174, 17.863], [3.868, 8.444, 22.262], [9.243, 4.445, 19.584], [7.37, 9.814, 23.733], [0.368, 9.811, 23.729], [7.208, 3.855, 19.926], [2.12, 2.074, 21.971], [2.165, 3.65, 17.842], [4.039, 8.636, 20.163], [3.867, 7.004, 23.79], [3.211, 2.006, 18.312], [9.121, 2.077, 21.971], [6.174, 5.472, 14.117], [4.041, 0.654, 19.593], [2.357, 9.757, 19.672], [3.869, 3.195, 22.26], [3.825, 7.173, 17.686], [5.204, 3.306, 18.118], [5.316, 10.308, 16.173], [2.119, 5.855, 23.364], [5.619, 4.61, 21.777], [3.869, 1.754, 23.786], [3.871, 9.813, 23.735], [1.951, 4.563, 19.605], [7.368, 1.756, 23.784], [9.117, 9.855, 21.775], [3.714, 3.387, 20.143], [5.69, 10.026, 19.746], [9.12, 4.604, 21.774], [0.369, 1.753, 23.79], [0.372, 3.326, 20.227], [5.6, 7.235, 14.879], [6.202, 9.388, 14.523], [9.119, 5.857, 23.358], [8.153, 3.91, 11.564], [0.37, 8.441, 22.257], [2.122, 4.603, 21.779], [3.77, 0.262, 13.94], [6.522, 5.291, 11.844], [9.485, 0.268, 19.467], [5.193, 3.857, 15.622], [8.515, 6.048, 18.392], [1.147, 5.349, 15.56], [0.236, 8.762, 15.427], [7.319, 3.822, 16.5], [2.425, 8.644, 18.038], [0.274, 7.578, 17.832], [4.728, 1.773, 12.092], [3.884, 1.091, 16.705], [5.77, 6.405, 18.578], [4.207, 8.488, 15.975], [9.025, 7.827, 14.488], [2.282, 8.473, 14.687], [0.493, 8.918, 20.041], [3.635, 2.948, 14.287], [8.213, 5.452, 16.504]]}, "structure_after_r2SCAN": {"cell_angstrom": [10.5, 10.5, 29.0], "elements": "O O O O Si O O Si O Si O Si O O O O O Si Si O O Si Si Si O Si O O O Si O O O Si Si O O O Si O Si O O Si O Si O O Si O O O O O Si O O O O O O Si O Si Si O O O Si O O Si O O Hf O O O O O Hf O Hf Hf O O O Hf Hf O Hf Hf O O Hf Hf O O O O O O O O O Hf O O Hf Hf O O O O O O O Hf O O O Hf Hf Hf O Hf Hf O O O Hf O O O Hf O O O Hf O Hf O Hf O O La La La O Mg O O O La O O O O La La O O Mg", "tags": "1110101011001110101010100111111101010000011100000000000110011100111100011122121222121121222221111111221212212122121121211121112222122112211121221111111111111111111", "positions_angstrom": [[2.509, 5.917, 11.457], [7.682, 8.257, 9.672], [10.393, 5.872, 11.58], [5.884, 2.443, 5.482], [0.858, 1.518, 11.561], [0.564, 1.267, 5.397], [9.985, 2.243, 11.966], [8.22, 1.629, 8.282], [8.781, 6.039, 9.363], [3.719, 5.432, 10.47], [4.979, 0.571, 7.247], [3.121, 4.092, 7.665], [6.569, 9.615, 11.714], [0.36, 8.88, 9.8], [1.028, 8.018, 12.253], [8.508, 2.124, 5.242], [9.154, 9.243, 11.729], [9.2, 8.319, 5.859], [1.335, 7.898, 8.934], [8.0, 7.351, 5.253], [5.639, 1.05, 9.718], [5.835, 0.018, 8.5], [7.704, 8.571, 11.271], [1.862, 1.843, 8.759], [3.276, 1.653, 5.613], [4.289, 7.821, 9.044], [8.467, 1.946, 9.821], [3.179, 4.966, 9.022], [1.343, 6.148, 13.934], [1.242, 6.362, 12.352], [10.151, 3.947, 9.916], [0.812, 6.37, 9.148], [7.012, 6.582, 7.53], [10.186, 5.551, 9.992], [3.934, 6.487, 6.152], [2.797, 8.174, 9.542], [9.583, 1.3, 7.479], [5.411, 6.386, 5.457], [4.66, 1.943, 6.432], [0.157, 7.94, 5.21], [6.974, 6.236, 5.929], [0.885, 10.466, 12.037], [3.228, 2.012, 9.626], [9.106, 3.039, 10.836], [1.915, 0.639, 7.667], [9.534, 1.0, 5.875], [1.792, 3.168, 7.797], [2.84, 7.321, 5.292], [8.152, 7.243, 8.49], [7.395, 0.229, 8.094], [2.162, 9.77, 5.406], [4.149, 7.168, 7.593], [7.429, 4.682, 5.61], [3.195, 5.057, 6.377], [1.643, 8.293, 5.789], [3.719, 10.287, 11.062], [4.765, 6.728, 10.166], [9.048, 9.944, 5.608], [7.467, 2.858, 7.524], [7.618, 7.327, 12.282], [4.629, 4.374, 11.18], [4.27, 1.206, 10.533], [4.41, 3.12, 7.521], [1.981, 0.748, 6.022], [3.524, 2.175, 13.085], [0.82, 1.508, 9.932], [5.304, 9.054, 8.877], [2.108, 2.22, 12.285], [7.337, 3.072, 5.916], [9.196, 7.953, 7.462], [1.437, 8.235, 7.386], [0.23, 9.143, 11.379], [8.253, 9.756, 17.883], [0.861, 1.679, 18.69], [1.409, 1.393, 23.272], [-0.344, 7.792, 23.696], [-0.292, 6.479, 19.204], [1.412, 10.64, 21.688], [6.438, 1.616, 19.337], [4.91, 10.647, 21.684], [8.408, 1.394, 23.27], [4.909, 8.12, 21.885], [6.724, 8.456, 18.23], [4.909, 1.397, 23.268], [5.995, 1.837, 16.528], [4.021, 8.335, 13.296], [4.909, 2.87, 21.878], [4.878, 9.971, 12.71], [6.66, 9.234, 22.168], [6.66, 5.352, 23.641], [4.908, 6.646, 23.273], [-0.34, 3.979, 22.17], [3.16, 5.351, 23.645], [4.026, 6.738, 16.301], [4.601, 5.468, 19.546], [6.46, 3.184, 17.951], [2.783, 6.611, 19.192], [1.56, 7.364, 16.602], [8.396, 3.519, 18.382], [9.349, 6.679, 15.734], [-0.341, 5.349, 23.641], [8.41, 8.115, 21.875], [6.767, 7.894, 16.173], [6.662, 7.794, 23.695], [6.533, 9.355, 20.051], [6.66, 3.984, 22.167], [1.409, 8.112, 21.882], [5.07, 9.838, 17.784], [3.158, 9.232, 22.172], [8.553, 5.18, 19.521], [6.659, 10.602, 23.643], [-0.342, 10.599, 23.639], [6.518, 4.583, 19.878], [1.409, 2.862, 21.88], [1.502, 4.466, 17.621], [3.329, 9.377, 20.045], [3.157, 7.792, 23.7], [2.519, 2.758, 18.197], [8.41, 2.866, 21.88], [5.71, 6.102, 14.257], [3.358, 1.41, 19.458], [1.652, 10.557, 19.578], [3.158, 3.983, 22.17], [3.233, 8.032, 17.761], [4.526, 4.006, 18.096], [4.631, 11.036, 15.991], [1.408, 6.643, 23.273], [4.908, 5.398, 21.686], [3.158, 2.542, 23.696], [3.16, 10.601, 23.645], [1.265, 5.318, 19.486], [6.658, 2.544, 23.694], [8.406, 10.643, 21.685], [2.981, 4.13, 20.04], [4.994, 10.751, 19.636], [8.41, 5.392, 21.684], [-0.341, 2.541, 23.699], [-0.296, 4.088, 20.134], [5.066, 7.821, 15.015], [5.872, 9.852, 14.574], [8.409, 6.645, 23.267], [8.024, 3.907, 11.575], [-0.34, 9.229, 22.167], [1.411, 5.391, 21.689], [3.672, 0.793, 14.003], [6.412, 5.295, 12.169], [8.772, 0.999, 19.372], [4.482, 4.547, 15.69], [7.853, 6.759, 18.365], [0.658, 5.841, 15.794], [-0.304, 9.381, 15.238], [6.632, 4.532, 16.478], [1.762, 9.46, 17.95], [-0.358, 8.329, 17.716], [4.728, 1.835, 11.99], [3.236, 1.891, 16.587], [5.126, 7.182, 18.661], [3.602, 9.189, 15.909], [8.372, 8.57, 14.468], [1.741, 8.777, 14.605], [-0.195, 9.701, 19.948], [3.806, 3.501, 13.853], [7.663, 6.099, 16.451]]}, "run_times": ["melt and quench of 2 cells with the learned potential PET-MAD, 64 runs (163 atoms): 2,056 to 5,463 s each on 4 vCPUs (AMD EPYC, Intel Xeon).", "r²SCAN relaxation, 126 runs (163 atoms): 130 to 1,142 s each on 16 vCPUs (AMD EPYC, Intel Xeon).", "HSE06 single point, 4 runs (163 atoms): 418 to 1,018 s each on 16 vCPUs (AMD EPYC, Intel Xeon)."]}